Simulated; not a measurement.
{"formula": "La3RhNTe", "space_group": "P2_1/m", "property": "Bader charges", "method": {"name": "r²SCAN+rVV10, with Bader's analysis of the density", "program": "our DFT code", "known_error": "In our tests on over 100 crystals, our DFT code's and VASP's mean charges of an element differed by 0.01 e in the median, and by about 0.3 e at most, in perchlorates, where our DFT code's match a calculation with all the electrons."}, "notes": ["Sites are numbered by element in the order of the structure's list, and are given only where an element's atoms differ by 0.05 e or more.", "A Bader charge is not an oxidation state: in a salt it's usually smaller, and in an alloy it also counts how the atoms share the space.", "Our own script averages the atoms' charges, and gives any maximum of the density on a bond between two like atoms of a non-metal or metalloid to those atoms.", "Electrons between the atoms, as in an electride, count as an atom's unless the density has a maximum there.", "The values leave out spin–orbit coupling."], "values": {"mean_charges_e": {"La": 1.56, "Rh": -1.66, "N": -1.67, "Te": -1.35}, "charges_of_unlike_sites_e": {"La1": 1.35, "La2": 1.76, "La3": 1.57}, "mean_basin_volumes_Å3": {"La": 26.3, "Rh": 34.7, "N": 16.4, "Te": 49.6}}, "structure": {"cell": {"a": 9.191, "b": 4.201, "c": 9.584, "beta": 103.99}, "sites": [["La", "2e", 0.0668, 0.25, 0.3546], ["La", "2e", 0.3346, 0.25, 0.9796], ["La", "2e", 0.6237, 0.25, 0.345], ["Rh", "2e", 0.1522, 0.25, 0.6424], ["N", "2e", 0.5854, 0.25, 0.1047], ["Te", "2e", 0.6798, 0.25, 0.7251]], "relaxed_in": "r²SCAN+rVV10", "starting_structure": "a calculated one from the Alexandria database"}, "ground_state": {"method": "r²SCAN+rVV10", "program": "our DFT code", "energy_above_hull_meV_per_atom": 112, "magnetic_order": "none"}, "run_times": {"this_property": ["Our DFT code, r²SCAN+rVV10 single point with Bader charges (12 atoms, 252 k-points): 23 s on 16 vCPUs (AMD EPYC)."]}}